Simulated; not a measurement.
{"formula": "Si3N4", "space_group": "Fd-3m", "property": "relaxed structure and ground state", "method": {"name": "r²SCAN0", "program": "dft", "in_general": "The crystal is relaxed with density functional theory in a plane-wave PAW code, using r²SCAN0, a hybrid of r²SCAN with a quarter of exact exchange, with spin. DFT starts from a learned potential's guess (PET-MAD or PET-OMat) where that lies near the starting structure, and from the starting structure too where the guess goes far. A few collinear magnetic orders are tried wherever a moment survives, and the relaxation keeps the starting symmetry unless such an order lowers it. All this is at 0 K, for perfectly ordered crystals, without zero-point energy, spin–orbit coupling, a Hubbard U or long-range dispersion forces. Here r²SCAN relaxes each crystal first and searches its magnetic orders. r²SCAN0 then relaxes it again on a coarser k-mesh, and its energy is corrected to the usual mesh by the change that r²SCAN shows between the two. In HSE06, where we tested it, that leaves an error of about 2 meV per atom in an insulator, and up to 20 in a metal. Where both functionals give a crystal no moments and a gap of over 0.15 eV, and r²SCAN shows that the coarser mesh displaces its structure, that is corrected in the same way."}, "structure": {"origin_choice": 2, "cell": {"a": 7.682}, "sites": [["Si", "8a", 0.125, 0.125, 0.125], ["Si", "16d", 0.5, 0.5, 0.5], ["N", "32e", 0.2574, 0.2574, 0.2574]], "relaxed_in": "r²SCAN0", "starting_structure": "a calculated one from the Open Quantum Materials Database", "before_relaxation": {"space_group": "Fd-3m", "origin_choice": 2, "cell": {"a": 7.747}, "sites": [["Si", "8a", 0.125, 0.125, 0.125], ["Si", "16d", 0.5, 0.5, 0.5], ["N", "32e", 0.2574, 0.2574, 0.2574]]}}, "values": {"volume_Å3_per_atom": 8.1, "density_g_per_cm3": 4.11, "formation_energy_eV_per_atom": -1.188, "band_gap_eV": 5.99, "least_direct_gap_eV": 6.01, "magnetic_order": "none"}, "notes_on_the_results": {"notes": ["Relaxed Si₃N₄: space group Fd-3m, 14 atoms in the primitive cell, 8.10 Å³ per atom, 4.11 g/cm³", "Neighbours: Si1 has 4 N at 1.76 Å [SiN₄ tetrahedron]. Si2 has 6 N at 1.87 Å [SiN₆ octahedron, angles 86 to 94°]. N has 4 Si (1 at 1.76 and 3 at 1.87 Å). The shortest Si–Si distance is 2.72 Å.", "Formation energy: −1.188 eV per atom, from Si (space group Fd-3m) and N₂ molecules.", "Magnetism: no moments.", "r²SCAN had relaxed the crystal to 8.25 Å³ per atom.", "Band gap (r²SCAN0): 5.99 eV, indirect, from a point near k = (0.29, 0.29, 0) to Γ. The least direct gap is 6.01 eV, at Γ. On this structure r²SCAN's gap is 4.11 eV, and its least direct gap is 4.13 eV. Here k is in the reciprocal axes of the conventional cell."]}, "run_times": {"this_calculation": ["r²SCAN single point, 4 runs (14 atoms): from 3 s to 4 s (both of those: 7×7×7 k-mesh) on 4 vCPUs, summing to 14 s.", "r²SCAN relaxation (14 atoms, 5×5×5 k-mesh, 5 steps): 4 s on 4 vCPUs (Intel Xeon 6975P-C).", "r²SCAN0 relaxation (14 atoms, 3×3×3 k-mesh, 5 steps): 18 s on 16 vCPUs (AMD EPYC).", "r²SCAN single point with band energies, 2 runs (14 atoms, 5×5×5 k-mesh): 5 s (bands at 30 k-points) and 7 s (bands at 9 k-points) on 4 vCPUs (AMD EPYC).", "r²SCAN0 single point with band energies (14 atoms, 4×4×4 k-mesh, bands at 1 k-point): 9 s on 16 vCPUs (AMD EPYC).", "Together these used 9.2 vCPU-minutes."]}}